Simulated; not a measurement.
{"formula": "Zr2IrGa3", "space_group": "Cm", "property": "electric field gradients and quadrupole couplings", "method": {"name": "r²SCAN", "program": "dft", "known_error": "These runs use's own PAW data, which differ from the ground state's."}, "notes": ["The gradients are for atoms at rest. Vzz is the tensor's principal value of largest size. A coupling is the size of eQVzz/h, for the isotope's tabulated quadrupole moment Q (Stone, IAEA, INDC(NDS)-0833, 2021). A site's number counts its element's sites in the structure's order.", "Spin–orbit coupling is left out, which can move the gradients at and beside Ir. In our tests it moved some heavy elements' by next to nothing, and Bi's in Bi₂Se₃ by over half."], "caution": "Some of these results are doubtful; see the notes after them.", "structure": {"cell": {"a": 9.872, "b": 4.28, "c": 6.527, "beta": 130.9}, "sites": [["Zr", "2a", 0, 0, 0], ["Zr", "2a", 0.0822, 0, 0.5868], ["Ir", "2a", 0.3694, 0, 0.5875], ["Ga", "2a", 0.3725, 0, 0.1912], ["Ga", "2a", 0.697, 0, 0.9704], ["Ga", "2a", 0.7034, 0, 0.4117]], "relaxed_in": "r²SCAN", "starting_structure": "a calculated one from the Alexandria database"}, "values": {"sites": {"Zr1": {"Vzz_1e21_V_per_m2": -6.67, "asymmetry": 0.06, "isotope": "91Zr", "quadrupole_coupling_size_MHz": 28.4, "highest_NQR_line_MHz": 8.51}, "Zr2": {"Vzz_1e21_V_per_m2": -8.91, "asymmetry": 0.47, "isotope": "91Zr", "quadrupole_coupling_size_MHz": 37.9, "highest_NQR_line_MHz": 10.9}, "Ir": {"Vzz_1e21_V_per_m2": 13.7, "asymmetry": 0.96, "Vzz_axis": "at 64° to its shortest bond (to Ga)", "isotope": "191Ir", "quadrupole_coupling_size_MHz": 270, "highest_NQR_line_MHz": 154}, "Ga1": {"Vzz_1e21_V_per_m2": -2.85, "asymmetry": 0.83, "isotope": "69Ga", "quadrupole_coupling_size_MHz": 11.8, "highest_NQR_line_MHz": 6.53}, "Ga2": {"Vzz_1e21_V_per_m2": -5.83, "asymmetry": 0.51, "isotope": "69Ga", "quadrupole_coupling_size_MHz": 24.1, "highest_NQR_line_MHz": 12.6}, "Ga3": {"Vzz_1e21_V_per_m2": 10.1, "asymmetry": 0.96, "isotope": "69Ga", "quadrupole_coupling_size_MHz": 41.9, "highest_NQR_line_MHz": 24.0}}}, "ground_state": {"method": "r²SCAN", "program": "dft", "energy_above_hull_meV_per_atom": 59, "magnetic_order": "none"}, "notes_on_the_results": {"notes": ["By Löwdin's projections in the DFT code, Ir's d orbitals hold 8.03 electrons, and dxy + dx²−y² − (dxz + dyz)/2 − dz² is +0.01, with z along the axis of Vzz. These counts move charge from anions to cations, so they compare only between sites with like neighbours, and to about 0.03 electron. A positive imbalance makes Vzz more positive, but uneven p orbitals, which aren't counted, often outweigh it.", "The gradient at Ir is less sure than the known error says.", "At Zr1, Zr2, Ga1, Ga2 and Ga3, a coarser mesh of k-points may change the gradient by up to a quarter, or by 0.04 × 10²¹ V/m² where it is small.", "Where the asymmetry is near 1, Vzz's sign and axis say little."]}, "run_times": {"this_property": ["r²SCAN single point with electric field gradients (6 atoms, 4,400 k-points): 1.7 min on 16 vCPUs (Intel Xeon).", "r²SCAN single point with electric field gradients on a coarser k-mesh as a check (6 atoms, 1,792 k-points): 52 s on 4 vCPUs (Intel Xeon).", "r²SCAN single point (6 atoms, 900 k-points): 70 s on 4 vCPUs (Intel Xeon).", "Together these used 35 vCPU-minutes."]}}